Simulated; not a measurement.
{"film": "TiSi2", "face": "C49-TiSi₂(021)", "precursor": "Ti(C6H6)2", "co_reactants": ["Si2H6"], "abbreviations": {"C6H6": "benzene, C6H6"}, "about": "A calculated cycle of thermal atomic layer deposition (ALD), in growth on one face of the film itself, so it says nothing of nucleation on another material. Its values are calculated, and use a measurement only where they say so. The precursor and the process may never have been tried, and volatility wasn't calculated. * marks an adsorbed species, (g) a gas and (s) a solid. Formulas show which atoms are joined, and no multiple bonds.", "caveat": "In rev-vdW-DF2's tests of this slab with Cl, CO and an adatom, a finer k-mesh than the energies' moved an energy of adsorption by up to 0.010 eV (0.7%), a wider cell (where the site was the same) by 0.01 eV (0.8%), and more held layers by 0.04 eV (3.3%), where the percentages are of those energies' mean size. By rev-vdW-DF2's static energies this ending would take up more Si even at the film's Si-poor limit, so a lone fragment here binds to a face that would probably be partly covered. The solid TiSi2 of a cycle's reactions is the usual form, against which this one's static energy is -0.015 eV an atom in rev-vdW-DF2. The film is taken to be this form of the crystal, though it may grow in another, or be amorphous.", "series": ["Thermal ALD on C49-TiSi₂(021) with Si2H6, in which the metal's precursor changes", "Thermal ALD on C49-TiSi₂(021) from Ti(C6H6)2, in which the co-reactant changes", "Thermal ALD from Ti(C6H6)2 and Si2H6, in which the film or its face changes"], "conditions": "Ti(C6H6)2 at 10 Pa for 2 s, then Si2H6 at 100 Pa for 10 s, each followed by 5 s in vacuum.", "method": {"slab": "The slab was cut from the crystal at rev-vdW-DF2's lattice (a = 3.537, b = 13.585, c = 3.572 Å), and is 8.6 Å thick, with its lowest 56% of atoms held and Si outermost. In rev-vdW-DF2 it had the lowest surface energy, by only 0.1%, of 34 endings of 9 low-index faces that aren't polar, each in its smallest cell, at chemical potentials midway between those of the film's equilibria with its two neighbouring solids.", "dft": "Plane-wave PAW DFT in our DFT code. Each adsorbed fragment and each step was calculated alone on a slab about 11 to 14 Å wide. Learned potentials proposed poses and paths, and rev-vdW-DF2 gave the structures and the adsorbates' harmonic vibrations. r²SCAN+rVV10, optB88-vdW and RPBE are single points on those. optB88-vdW is close kin to rev-vdW-DF2, so their agreement shows little. RPBE has no dispersion, and can leave a molecule unbound on those structures, which acts as a false barrier to its landing, so its kinetics means little for bulky precursors.", "network": "The steps were listed by rule: the loss of each ligand, the scissions of small fragments, chosen transfers of H and of ligands, and the ways to volatile products. A step outside that list may be faster. A metal complex or silane that any of our cycles doses is taken only in the pose in which it lands, even where a step makes it on the face. Some have a form that is lower by 0.2 to about 2 eV, so such a step can be far too slow. A larger ligand breaks down only by the one or two routes that a rough search with the learned potential PET-MAD found easiest, and takes H in one order. That choice matters: for one Ru precursor, adding other cycles' carbon fragments cut the growth 7 to 600 times, and the precursor's own deposition thousands of times.", "rates": "Harmonic transition-state theory, on the adsorbates' own modes less a saddle's lowest, with those under 50 cm⁻¹ raised to that, and ideal gases with their full entropy. There's no tunnelling, and equivalent paths count once. Diffusion and a molecule's landing in its adsorbed state are assumed to have no barrier. An atom joins or leaves a solid, with no barrier, as a bare adatom. On a flat face a lone one usually lies well above the solid, so the last ligand may leave more easily at a real step or island. A metal atom can also do so with one of the face's O, as at a kink, and in a further run with one halogen. Either can give etching, which may or may not be real. Where DFT's layers of a compound film's own elements, or of Al or Zn, gather into islands, atoms also pass straight between those and the solids, which can speed etching as well as growth, though a step's values are a lone adatom's. Other atoms first have to leave theirs.", "simulation": "Our own mean-field rate equations, with 15 sites a nm² and nothing fitted to measurements, ran from the clean face for up to 100 cycles. Residues can go on building up for thousands, so even a growth that isn't marked as still changing may later fall, or stop. By-products never return, one with a metal, Si or B but no C or H leaves no faster than its vapour pressure in that functional allows (where it isn't also a reactant, and the calculated solids and 100 Pa of O2 can make it up; RPBE's is often many powers of ten above the others', and can give false etching), and the face keeps its structure. In a cycle, residues stay on top and block the face, and a solid that their chemical potentials favour is only noted. The precursor was also run by itself, on the steps that all its cycles on this face share, and once more with its metal's carbides, nitrides, oxides and phosphides free to grow and one atomic layer of the film within reach. Any carbon of its own can also become graphite, with no barrier, in a third such run, and in no other. In those three its own O, and its N except on a nitride, are crowded as its other fragments are. No other solid has a surface of its own, so the model can miss the growth of an oxide that ends a real window. The cycles ended sooner only where they repeated exactly, or were very slow to integrate. Any others are marked as still changing if their deposit varied by over 5% plus 0.005 atoms a nm² in the last 30, unless they swing. A swing's mean can depend on the time steps. The metal and each calculated compound of the film's two elements can grow, with no barrier to nucleation or to mixing, though a bare metal atom reaches a compound only through its pure solid, and one atomic layer of the earlier film can react in each cycle, or in the whole of a reactant's run by itself. Many windows rest on that depth. Si or B that nothing takes up stays adsorbed, so its dose limits itself by assumption. Bare foreign adatoms that are under 1e-20 a site name no solid, unless the face also holds islands of them, or bare carbon chains.", "crowding": "A fragment's binding weakens as in DFT's layers of it, or of one with the same two or more atoms other than H, and steeply beyond the densest, which a small cell can make too sharp for a large ligand. Any other, and NH3, is raised by the layer's spreading pressure times its van der Waals footprint, and if it's volatile by at most its binding. Any attraction in DFT's layers is left out, unless single atoms gather into islands. A gas with a calculated vapour pressure counts as volatile above 1e-4 Pa, a sharp switch that can itself start or stop the growth. Only this cycle's own layers lend their curves, so another cycle on this face may crowd the same fragment differently. A molecule that may lie on top of the layer takes almost no room, so one that evaporates slowly can pile up past a layer. A metal complex's saddle is raised as its reactants are, and any other by the mean of its two sides. There are no hydrogen bonds between unlike species, so NH3 and H2O are hindered too much. In 5678 of our rev-vdW-DF2 calculations of a fragment or a saddle in a layer of another, made after this rule was chosen, the mean rise was 0.52 eV, and 0.80 eV by this rule, whose mean error was 0.50 eV (77% of the rises' mean size). 40% of those layers were of O, CO, Cl or F, and 75% on pure metals. A full layer can jam, since a step's products need their whole size in it, which can give a false lack of growth. Growth can be very sensitive to those sizes: making one residue 7% smaller cut one cycle's a hundredfold, and giving fragments that differ only in H their own sizes, in place of one, moved some onsets by over 200 K, in several functionals alike. The model also assumes that H crowds only H, that bare metal atoms crowd only each other, that a co-reactant's own O, N, halogen, Si, B, Al or Zn species crowd only each other (but for O beside a halide or oxide precursor), and that all the rest crowd each other. In DFT's layers those groups do crowd each other. The assumption stands in for a real layer's defects and for reactions on top of it, so the groups' amounts can add up to more than a real face holds. One further run has a single group. Where a layer was calculated in two cells, and its lone fragment binds more strongly in the wider one than in the narrower, that gain is left out, as is any smaller repulsion."}, "checks_against_measurements": ["This model missed our pass mark against published processes (70% of each outcome right, and temperatures within 50 K, better than guessing their median and 75% in order). So did an earlier version, whose cases guided its changes. It ran at its own doses, on flat faces, and is fitted to no case, but wasn't built blind to any. Growth counted, self-limited or not, at any temperature that the paper tried, unless one foreign solid stayed favoured. The figures are rev-vdW-DF2's. Its new cases are too few for a pass. Of 6 processes that grew the metal, it grew it in 3, but all of those are just old cases with one more dose. In 6 that grew an oxide or a nitride, it grew no metal, but nothing else either. For 7 precursors, its temperatures of decomposition were a mean 219 K from the published ones (42% of the absolute temperature; +162 K with its sign), or 120 K (23%; +40 K) if their carbon can become graphite, against 85 K for guessing their median. Many of the published ones are only upper bounds, and one is disputed. On the old cases, which are no test of the changes, it grew the metal in 19 of the 24 that did (RPBE in 4, and rev-vdW-DF2 in 2 if every adsorbate crowds every other), and wrongly in 3 of the 11 that didn't. It was off by 78 K (16%; +58 K) in 18 lowest reported temperatures of growth, against 47 K for guessing, and by 267 K (50%; +255 K) in 8 of decomposition, or 126 K (24%; +37 K) with graphite, against 86 K. Temperatures outside 50 to 650 °C count as those ends, and without graphite 9 of the 15 precursors didn't decompose below 650 °C. Most of the processes that grew the metal burn the ligands of Ru, Rh or Ir, and none confirms the model's growth from a chloride, or of a silicide or an aluminide.", "The model also missed our pass mark on published processes for Co, Cu, Ni, Pt, W and four nitrides, with no silicide or aluminide among them. They were listed beforehand, but the model was then changed after runs on closely related cycles, and a few weren't calculated. In rev-vdW-DF2 it grew the metal in 13 of 15 that did (7 if every adsorbate crowds every other, and 4 in RPBE), though two of those were only a Cu precursor's own decomposition. The count stayed at 13 until more of nitrogen's steps were added, which made it 14, but that came after these results had been seen, so the gain is no test. It grew the metal in just 2 of 12 more that had been set aside as poorer tests. It grew a conducting nitride in 2 of 10 that did, and only from 450 °C. Of 28 that gave an oxide, another nitride or nothing, it wrongly grew the conductor in 11 (4 with that crowding), and nothing in 14. With O₂ or O₃ as the only co-reactant, all 12 processes of Co, Cu, Ni and W really gave oxides, but it gave the metal in 7. It was off by a mean 122 K (23% of the absolute temperature; +89 K with its sign) in 11 lowest reported temperatures of growth, most of all on the nitrides, against 79 K for guessing their median. In 11 temperatures of decomposition, many only bounds and none on Cu or Ni, it was off by 264 K (51%; +264 K), or 135 K (26%; +84 K) with graphite, against 66 K. Those figures count as 650 °C the 2 that didn't grow below that, and the 7 that didn't decompose (1 with graphite).", "Against the tabulated enthalpies of 26 whole reactions of 12 precursors (halides, carbonyls and RuO₄), for each molecule of precursor, the mean absolute error was 1.57 eV (47% of the mean size) in rev-vdW-DF2, 1.59 (47%) in r²SCAN+rVV10, 1.94 (57%) in optB88-vdW and 1.76 (52%) in RPBE. Every one was too far uphill in every method, so the methods' spread doesn't show this error. VASP repeated three of them in all but RPBE, and was a further 0.05 to 0.36 eV uphill (2% to 13% of the error). In rev-vdW-DF2, 93 differences between them of over 0.3 eV (5.1 on average) were 15% off, and 95% had the right sign. So rev-vdW-DF2 missed our pass mark (0.5 eV and 15%). For 3 that burn two precursors' ligands, the mean absolute error was 5.53 eV (8.9% of the mean size) in rev-vdW-DF2, 4.46 (7.1%) in r²SCAN+rVV10, 5.67 (9.1%) in optB88-vdW and 4.88 (7.8%) in RPBE. So rev-vdW-DF2 missed our pass mark (the same).", "Against 15 barriers of small molecules on Ru, Rh, Ir and NiAl, derived from measurements (three are those of functionals that match molecular beams, one of them RPBE), the mean absolute error was 0.41 eV (46% of the mean size) in rev-vdW-DF2, 0.50 (55%) in r²SCAN+rVV10, 0.35 (39%) in optB88-vdW and 0.16 (18%) in RPBE. On average rev-vdW-DF2 put the 7 from the gas 0.56 eV (77%) too low, the 5 splittings on the surface 0.29 eV (31%) too low and the 3 recombinations 0.28 eV (22%) too high. In rev-vdW-DF2, 29 differences between them of over 0.2 eV (0.87 on average) were 58% off, and 86% had the right sign. So rev-vdW-DF2 missed our pass mark (0.2 eV and 25%, with differences under 50% off and 85% right in sign). RPBE met it. Trends between faces are barely tested. No measured case had a halogen, a precursor or a large ligand, or was on Mo or a silicide.", "Against 9 binding energies of H, O and small molecules on Ru, Rh and Ir, derived from measurements, the mean absolute error was 0.33 eV (29% of the mean size) in rev-vdW-DF2, 0.49 (43%) in r²SCAN+rVV10, 0.33 (29%) in optB88-vdW and 0.29 (25%) in RPBE. In rev-vdW-DF2, all of them were too strong. RPBE's error is mostly that of NH₃ and two alkanes, which it binds too weakly or not at all. In rev-vdW-DF2, 7 differences between them of over 0.2 eV (0.61 on average) were 25% off, and 100% had the right sign. So rev-vdW-DF2 missed our pass mark (0.2 eV and 25%, with differences under 50% off and 85% right in sign). Trends between faces are barely tested. No measured case had a halogen, a precursor or a large ligand, or was on Mo or a compound."], "this_network": {"fragments": 58, "steps": {"with a saddle": 67, "with an estimated top": 3}, "layers": 11}, "how_steps_are_given": "Each functional's list is the reaction energy and the barrier (electronic, in eV), and log10 of the rate constant per second at 200, 300 and 400 °C. All are for the bare face, and count from reactants that lie apart, so crowding changes them. A rate is the constant times each reactant's coverage, and a landing's is for one site at its dose's pressure. The bonds and the prefactor are rev-vdW-DF2's, and the prefactor goes with the electronic barrier at 300 °C. The lists of fastest steps rank only scissions, chosen transfers and desorption, and not additions or most other reverse steps, which may be faster.", "cycle": {"simulation": "rev-vdW-DF2's at 575 °C", "outcome": "self-limited growth, with solid C favoured", "its last cycle's balance for each Ti atom, to two figures, without traces but with side reactions, which an endless supply of gas can make huge": "Ti(C6H6)2(g) + Si2H6(g) → TiSi2(s) + 1.1 C6H6(g) + 2.8 C2H2(g) + 3 H2(g)", "route": "One closed route along that cycle's net flows, for one unit of TiSi2. Others run beside it, so its net reaction needn't be the balance.", "net": {"reaction": "Ti(C6H6)2(g) + Si2H6(g) → TiSi2(s) + C6H6(g) + 3 C2H2(g) + 3 H2(g)", "electronic energy, and free energy at 200, 300 and 400 °C with each gas at 1 bar, in eV": {"rev-vdW-DF2": [5.08, 1.43, 0.74, 0.05], "r²SCAN+rVV10": [5.52, 1.88, 1.19, 0.5], "optB88-vdW": [5.23, 1.58, 0.9, 0.2], "RPBE": [4.48, 0.83, 0.14, -0.55]}, "agreement": "The functionals agree on the sign at 300 °C, where they differ by up to 1.05 eV, or 141% of its mean size.", "by_other_methods": {"about": "Enthalpy at 298 K, partly from measurement. The gases and the solid's free atoms are in each method, in Gaussians, with rev-vdW-DF2's vibrations. The atoms condense by their elements' measured enthalpies of sublimation (CRC Handbook, 2000), and a compound forms from its elements in rev-vdW-DF2. It has no spin–orbit coupling, whose lowering of a heavy atom would put deposition further downhill. No rate or simulation uses it. Against the tabulated enthalpies of 12 reductions of gaseous halides and oxides by H₂, the mean absolute error was 0.46 eV (20% of the mean size) in ωB97M-V, 0.55 (23%) in ωB97M(2) and 0.35 (15%) in CCSD(T). So ωB97M-V missed our pass mark (0.5 eV and 15%). On the 26 reactions by which the slabs' methods were checked, the mean absolute error was 0.72 eV (21% of the mean size) in ωB97M-V, 0.85 (25%) in ωB97M(2) and 0.32 (9.4%) in CCSD(T). On the 3 that burn ligands, the mean absolute error was 1.68 eV (2.7% of the mean size) in ωB97M-V, 1.68 (2.7%) in ωB97M(2) and 0.32 (2.1%) in CCSD(T) (on the 1 that gave a value). No scored case had Rh or Ir.", "enthalpy_at_25_°C_eV": {"CCSD(T)": 4.04, "ωB97M-V": 3.51, "ωB97M(2)": 4.15}}}, "doses": [{"dose": "Ti(C6H6)2", "sum": "Ti(C6H6)2(g) + 1/2 C2* + 2 Si* → TiSi2(s) + C6H6(g) + 2 C2H2(g) + CHCC* + 1/2 H2(g)", "steps": [{"step": "Ti(C6H6)2(g) → Ti(C6H6)2*", "rev-vdW-DF2": [-0.89, 0.0, 3.8, 3.7, 3.7], "r²SCAN+rVV10": [-0.98, 0.0, 3.8, 3.7, 3.7], "optB88-vdW": [-1.01, 0.0, 3.8, 3.7, 3.7], "RPBE": [0.12, 0.12, -2.5, -1.9, -1.5]}, {"step": "Ti(C6H6)2* → Ti(C6H6)* + C6H6*", "note": "Its top isn't a converged saddle, but is held where a learned potential's was.", "rev-vdW-DF2": [-2.13, 0.21, 10.3, 10.7, 10.9], "r²SCAN+rVV10": [-2.24, 0.14, 11.1, 11.3, 11.5], "optB88-vdW": [-2.12, 0.21, 10.3, 10.7, 11.0], "RPBE": [-1.99, 0.31, 9.2, 9.8, 10.2], "log10_prefactor": 12.5}, {"step": "Ti(C6H6)* → Ti(cyclo[CCHCHCHCHCH])* + H*", "rev-vdW-DF2": [0.39, 2.0, -6.8, -3.5, -1.1], "r²SCAN+rVV10": [0.36, 2.1, -7.9, -4.3, -1.8], "optB88-vdW": [0.42, 2.09, -7.8, -4.2, -1.7], "RPBE": [0.51, 2.14, -8.3, -4.7, -2.1], "bonds_at_the_saddle": "C–H 1.62 Å", "log10_prefactor": 14.1}, {"step": "Ti(cyclo[CCHCHCHCHCH])* → Ti* + cyclo[CCHCHCHCHCH]*", "rev-vdW-DF2": [0.94, -8.2, -4.5, -1.8], "r²SCAN+rVV10": [0.95, 2.14, -9.3, -5.4, -2.6], "optB88-vdW": [0.86, 1.95, -7.3, -3.7, -1.2], "RPBE": [0.76, 2.07, -8.5, -4.7, -2.0], "bonds_at_the_saddle": "Ti–C 2.40 Å", "log10_prefactor": 13.5}, {"step": "C6H6* → C6H6(g)", "rev-vdW-DF2": [0.49, 0.49, 10.6, 11.3, 11.8], "r²SCAN+rVV10": [0.51, 0.51, 10.4, 11.1, 11.6], "optB88-vdW": [0.58, 0.58, 9.6, 10.5, 11.1], "RPBE": [-0.18, 0.0, 13.0, 13.1, 13.1], "log10_prefactor": 15.6}, {"step": "cyclo[CCHCHCHCHCH]* → CHCHCHCHCHC*", "rev-vdW-DF2": [0.36, 1.13, 1.0, 2.9, 4.2], "r²SCAN+rVV10": [0.25, 1.21, 0.2, 2.2, 3.7], "optB88-vdW": [0.48, 1.26, -0.4, 1.8, 3.3], "RPBE": [0.85, 1.67, -4.7, -1.8, 0.2], "bonds_at_the_saddle": "C–C 2.15 Å", "log10_prefactor": 12.8}, {"step": "CHCHCHCHCHC* → CHCHCCHCHC* + H*", "rev-vdW-DF2": [-0.63, 0.7, 7.0, 8.1, 8.9], "r²SCAN+rVV10": [-0.63, 0.85, 5.5, 6.8, 7.8], "optB88-vdW": [-0.6, 0.71, 7.0, 8.1, 8.9], "RPBE": [-0.31, 0.79, 6.1, 7.4, 8.3], "bonds_at_the_saddle": "C–H 1.57 Å", "log10_prefactor": 14.3}, {"step": "CHCHCCHCHC* → CCHCHCCHC* + H*", "rev-vdW-DF2": [0.5, 0.89, 5.7, 7.1, 8.2], "r²SCAN+rVV10": [0.45, 0.9, 5.6, 7.1, 8.1], "optB88-vdW": [0.47, 0.9, 5.6, 7.0, 8.1], "RPBE": [0.35, 0.75, 7.2, 8.4, 9.2], "bonds_at_the_saddle": "C–H 1.59 Å", "log10_prefactor": 15.0}, {"step": "CCHCHCCHC* → CCHCHC* + CHC*", "rev-vdW-DF2": [0.37, 1.13, 1.1, 3.1, 4.5], "r²SCAN+rVV10": [0.36, 1.37, -1.5, 1.0, 2.7], "optB88-vdW": [0.41, 1.26, -0.3, 1.9, 3.5], "RPBE": [0.43, 1.43, -2.1, 0.4, 2.2], "bonds_at_the_saddle": "C–C 2.11 Å", "log10_prefactor": 13.0}, {"step": "CCHCHC* → CHCHC* + C*", "rev-vdW-DF2": [-0.46, 1.37, -1.1, 1.4, 3.2], "r²SCAN+rVV10": [-0.46, 1.48, -2.2, 0.5, 2.4], "optB88-vdW": [-0.51, 1.33, -0.6, 1.8, 3.5], "RPBE": [-0.29, 1.39, -1.3, 1.2, 3.0], "bonds_at_the_saddle": "C–C 2.14 Å", "log10_prefactor": 13.5}, {"step": "CHCHC* → CHCC* + H*", "rev-vdW-DF2": [0.44, 1.53, -1.4, 1.2, 3.0], "r²SCAN+rVV10": [0.39, 1.6, -2.2, 0.5, 2.4], "optB88-vdW": [0.44, 1.59, -2.0, 0.7, 2.6], "RPBE": [0.52, 1.63, -2.5, 0.3, 2.2], "bonds_at_the_saddle": "C–H 1.34 Å", "log10_prefactor": 14.6}, {"step": "2 C* → C2*", "times": "1/2", "rev-vdW-DF2": [0.84, 1.72, -5.1, -1.9, 0.3], "r²SCAN+rVV10": [0.97, 1.95, -7.5, -3.9, -1.4], "optB88-vdW": [0.97, 1.79, -5.8, -2.5, -0.2], "RPBE": [0.67, 1.69, -4.8, -1.6, 0.5], "bonds_at_the_saddle": "C–C 1.94 Å", "log10_prefactor": 13.2}, {"step": "C2* + H* → CHC*", "rev-vdW-DF2": [-0.37, 0.89, 4.1, 5.8, 6.9], "r²SCAN+rVV10": [-0.26, 1.03, 2.7, 4.5, 5.9], "optB88-vdW": [-0.4, 0.88, 4.2, 5.8, 6.9], "RPBE": [-0.35, 0.99, 3.0, 4.9, 6.1], "bonds_at_the_saddle": "C–H 1.50 Å", "log10_prefactor": 13.6}, {"step": "CHC* + H* → C2H2*", "times": "2", "rev-vdW-DF2": [-0.1, 0.41, 8.8, 9.5, 10.0], "r²SCAN+rVV10": [-0.15, 0.45, 8.3, 9.1, 9.7], "optB88-vdW": [-0.12, 0.44, 8.4, 9.2, 9.7], "RPBE": [-0.25, 0.41, 8.7, 9.5, 10.0], "bonds_at_the_saddle": "C–H 1.56 Å", "log10_prefactor": 13.1}, {"step": "C2H2* → C2H2(g)", "times": "2", "rev-vdW-DF2": [2.42, 2.42, -7.8, -3.4, -0.4], "r²SCAN+rVV10": [2.62, 2.62, -9.9, -5.2, -1.9], "optB88-vdW": [2.34, 2.34, -6.9, -2.7, 0.2], "RPBE": [1.76, 1.76, -0.8, 2.3, 4.5], "log10_prefactor": 17.8}, {"step": "2 H* → H2*", "times": "1/2", "note": "Its top is the highest of several saddles.", "rev-vdW-DF2": [0.77, 0.95, 3.6, 5.5, 6.8], "r²SCAN+rVV10": [0.99, 1.16, 1.5, 3.7, 5.3], "optB88-vdW": [0.72, 0.92, 4.0, 5.9, 7.1], "RPBE": [0.57, 0.84, 4.9, 6.5, 7.7], "bonds_at_the_saddle": "H–H 0.77 Å", "log10_prefactor": 13.9}, {"step": "H2* → H2(g)", "times": "1/2", "rev-vdW-DF2": [0.05, 0.05, 11.1, 11.0, 11.0], "r²SCAN+rVV10": [0.04, 0.04, 11.2, 11.1, 11.0], "optB88-vdW": [0.06, 0.06, 11.0, 10.9, 10.9], "RPBE": [-0.01, 0.0, 11.7, 11.5, 11.4], "log10_prefactor": 11.5}, {"step": "Ti* → Ti(s)", "reaction_energy_eV": {"rev-vdW-DF2": 0.47, "r²SCAN+rVV10": 0.6, "optB88-vdW": 0.43, "RPBE": 0.49}}, {"step": "1/2 Ti(s) + Si* → 1/2 TiSi2(s)", "times": "2", "reaction_energy_eV": {"rev-vdW-DF2": -0.81, "r²SCAN+rVV10": -0.82, "optB88-vdW": -0.71, "RPBE": -0.78}}]}, {"dose": "Si2H6", "sum": "Si2H6(g) + CHCC* → C2H2(g) + 5/2 H2(g) + 1/2 C2* + 2 Si*", "steps": [{"step": "Si2H6(g) → Si2H6*", "rev-vdW-DF2": [-0.37, 0.0, 5.0, 5.0, 4.8], "r²SCAN+rVV10": [-0.34, 0.0, 5.0, 4.9, 4.6], "optB88-vdW": [-0.39, 0.0, 5.0, 5.0, 4.9], "RPBE": [0.39, 0.39, -2.4, -1.5, -0.8]}, {"step": "Si2H6* → SiH3SiH2* + H*", "rev-vdW-DF2": [-1.21, 0.08, 12.4, 12.4, 12.5], "r²SCAN+rVV10": [-1.38, 0.04, 12.8, 12.7, 12.7], "optB88-vdW": [-1.03, 0.14, 11.7, 11.9, 12.0], "RPBE": [-0.91, 0.13, 11.9, 12.0, 12.1], "bonds_at_the_saddle": "Si–H 1.81 Å", "log10_prefactor": 13.1}, {"step": "SiH3SiH2* → SiH2* + SiH3*", "rev-vdW-DF2": [-0.47, 0.45, 8.5, 9.3, 9.8], "r²SCAN+rVV10": [-0.65, 0.5, 7.9, 8.8, 9.4], "optB88-vdW": [-0.47, 0.59, 7.0, 8.1, 8.8], "RPBE": [-0.43, 0.47, 8.3, 9.1, 9.7], "bonds_at_the_saddle": "Si–Si 2.65 Å", "log10_prefactor": 13.2}, {"step": "CHCC* → C2* + CH*", "rev-vdW-DF2": [0.15, 1.49, -2.3, 0.4, 2.2], "r²SCAN+rVV10": [0.05, 1.68, -4.3, -1.3, 0.8], "optB88-vdW": [0.21, 1.51, -2.5, 0.2, 2.1], "RPBE": [0.09, 1.6, -3.4, -0.6, 1.4], "bonds_at_the_saddle": "C–C 2.12 Å", "log10_prefactor": 13.5}, {"step": "C2* → 2 C*", "times": "1/2", "rev-vdW-DF2": [-0.84, 0.88, 4.4, 6.0, 7.1], "r²SCAN+rVV10": [-0.97, 0.98, 3.3, 5.1, 6.4], "optB88-vdW": [-0.97, 0.83, 4.9, 6.4, 7.5], "RPBE": [-0.67, 1.02, 2.9, 4.7, 6.0], "bonds_at_the_saddle": "C–C 1.94 Å", "log10_prefactor": 13.7}, {"step": "SiH3* → SiH2* + H*", "rev-vdW-DF2": [-0.03, 0.55, 7.9, 8.8, 9.4], "r²SCAN+rVV10": [-0.17, 0.63, 7.0, 8.1, 8.9], "optB88-vdW": [0.05, 0.58, 7.6, 8.6, 9.2], "RPBE": [0.04, 0.59, 7.4, 8.4, 9.1], "bonds_at_the_saddle": "Si–H 2.31 Å", "log10_prefactor": 13.6}, {"step": "SiH2* → SiH* + H*", "times": "2", "rev-vdW-DF2": [-0.49, 0.2, 11.7, 12.0, 12.3], "r²SCAN+rVV10": [-0.51, 0.33, 10.4, 10.9, 11.3], "optB88-vdW": [-0.42, 0.29, 10.8, 11.3, 11.6], "RPBE": [-0.53, 0.17, 12.0, 12.3, 12.5], "bonds_at_the_saddle": "Si–H 2.15 Å", "log10_prefactor": 13.8}, {"step": "SiH* → Si* + H*", "times": "2", "rev-vdW-DF2": [0.02, 0.42, 8.8, 9.5, 10.0], "r²SCAN+rVV10": [-0.03, 0.46, 8.4, 9.2, 9.7], "optB88-vdW": [-0.03, 0.39, 9.2, 9.8, 10.2], "RPBE": [0.08, 0.49, 8.1, 8.9, 9.5], "bonds_at_the_saddle": "Si–H 2.14 Å", "log10_prefactor": 13.2}, {"step": "CH* + C* → CHC*", "rev-vdW-DF2": [0.67, 1.46, -2.6, 0.1, 2.0], "r²SCAN+rVV10": [0.9, 1.62, -4.4, -1.4, 0.7], "optB88-vdW": [0.71, 1.52, -3.3, -0.5, 1.5], "RPBE": [0.62, 1.4, -2.0, 0.6, 2.4], "bonds_at_the_saddle": "C–C 1.98 Å", "log10_prefactor": 12.9}, {"step": "CHC* + H* → C2H2*", "values": "as above"}, {"step": "C2H2* → C2H2(g)", "values": "as above"}, {"step": "2 H* → H2*", "times": "5/2", "values": "as above"}, {"step": "H2* → H2(g)", "times": "5/2", "values": "as above"}]}]}, "competing_reactions": {"fastest_steps_of_each_reactant_and_ligand": {"Ti(C6H6)2*": [{"step": "Ti(C6H6)2* → Ti(C6H6)* + C6H6*", "values": "as above"}, {"step": "Ti(C6H6)2* → Ti(C6H6)2(g)", "rev-vdW-DF2": [0.89, 0.89, 8.4, 9.8, 10.8], "r²SCAN+rVV10": [0.98, 0.98, 7.4, 9.0, 10.1], "optB88-vdW": [1.01, 1.01, 7.1, 8.7, 9.9], "RPBE": [-0.12, 0.0, 13.0, 13.1, 13.1], "log10_prefactor": 17.6}, {"step": "Ti(C6H6)2* → Ti(cyclo[CCHCHCHCHCH])(C6H6)* + H*", "rev-vdW-DF2": [-1.4, 0.46, 8.1, 8.7, 9.2], "r²SCAN+rVV10": [-1.56, 0.45, 8.1, 8.7, 9.2], "optB88-vdW": [-1.35, 0.55, 7.0, 7.8, 8.4], "RPBE": [-0.73, 1.11, 1.1, 3.0, 4.3], "bonds_at_the_saddle": "C–H 1.70 Å", "log10_prefactor": 12.7}], "Si2H6*": [{"step": "Si2H6* → Si2H6(g)", "rev-vdW-DF2": [0.37, 0.37, 12.3, 12.9, 13.1], "r²SCAN+rVV10": [0.34, 0.34, 12.7, 13.1, 13.1], "optB88-vdW": [0.39, 0.39, 12.2, 12.8, 13.1], "RPBE": [-0.39, 0.0, 13.0, 13.1, 13.1], "log10_prefactor": 16.2}, {"step": "Si2H6* → SiH3SiH2* + H*", "values": "as above"}, {"step": "Si2H6* → 2 SiH3*", "note": "Its top isn't a converged saddle, but is held where a learned potential's was. In DFT further bonds parted beyond its top.", "rev-vdW-DF2": [-1.65, 0.16, 10.6, 10.8, 11.1], "r²SCAN+rVV10": [-1.87, 0.18, 10.4, 10.7, 10.9], "optB88-vdW": [-1.55, 0.17, 10.5, 10.8, 11.0], "RPBE": [-1.39, 0.16, 10.6, 10.9, 11.1], "log10_prefactor": 12.3}], "C6H6*": [{"step": "C6H6* → C6H6(g)", "values": "as above"}, {"step": "C6H6* → cyclo[CCHCHCHCHCH]* + H*", "rev-vdW-DF2": [-0.36, 1.11, 1.9, 3.7, 5.0], "r²SCAN+rVV10": [-0.51, 1.12, 1.8, 3.6, 4.9], "optB88-vdW": [-0.28, 1.25, 0.4, 2.5, 3.9], "RPBE": [-0.01, 1.47, -1.9, 0.6, 2.3], "bonds_at_the_saddle": "C–H 1.54 Å", "log10_prefactor": 13.5}]}, "the_precursor_alone": {"about": "One dose and purge of the precursor on the clean face at 400 °C, in rev-vdW-DF2's simulation.", "gases_given_off_less_taken_up_per_nm2": {"Ti(C6H6)2(g)": -2.8, "C6H6(g)": 2.8, "H2(g)": 0.84}, "left_on_each_nm2": {"Si*": 3.8, "Ti(C6H6)*": 1.5, "Ti(cyclo[CCHCHCHCHCH])*": 1.2, "C*": 0.17, "CHCC*": 0.15}, "one_of_its_routes": "Ti(C6H6)2(g) → Ti(C6H6)* + C6H6(g)", "steps": [{"step": "Ti(C6H6)2(g) → Ti(C6H6)2*", "values": "as above"}, {"step": "Ti(C6H6)2* → Ti(C6H6)* + C6H6*", "values": "as above"}, {"step": "C6H6* → C6H6(g)", "values": "as above"}]}, "by_thermodynamics": {"about": "Each reactant's most favourable overall reaction by itself or with the film, whatever its rate, among the calculated solids and this network's gases, by rev-vdW-DF2's free energy at 300 °C.", "Ti(C6H6)2": {"reaction": "11/3 TiSi2(s) + Ti(C6H6)2(g) → 22/3 SiC(s) + 14/3 TiC(s) + 6 H2(g)", "electronic energy, and free energy at 200, 300 and 400 °C with each gas at 1 bar, in eV": {"rev-vdW-DF2": [-7.34, -10.82, -11.26, -11.71], "r²SCAN+rVV10": [-8.46, -11.94, -12.38, -12.83], "optB88-vdW": [-8.57, -12.06, -12.5, -12.94], "RPBE": [-3.39, -6.87, -7.31, -7.76]}, "agreement": "The functionals agree on the sign at 300 °C, where they differ by up to 5.19 eV, or 48% of its mean size."}, "Si2H6": {"reaction": "Si2H6(g) → 2 Si(s) + 3 H2(g)", "electronic energy, and free energy at 200, 300 and 400 °C with each gas at 1 bar, in eV": {"rev-vdW-DF2": [-0.58, -1.56, -1.74, -1.92], "r²SCAN+rVV10": [-0.48, -1.46, -1.64, -1.82], "optB88-vdW": [-0.52, -1.49, -1.67, -1.86], "RPBE": [-0.12, -1.1, -1.28, -1.46]}, "agreement": "The functionals agree on the sign at 300 °C, where they differ by up to 0.46 eV, or 29% of its mean size."}}, "decomposition_in_the_gas": {"method": "Single points in Gaussian bases in our DFT code, on PBE0-D3(BJ) structures, for the single steps that a search with the learned potential OrbMol-v2 found likeliest. Saddles have transition-state theory's rates, and bonds that break without one a ceiling, from rejoining at every collision. The rates are for 10 Pa of the vapour in 100 Pa of N2, and are forward ones alone, so less is lost where the products rejoin. Surfaces, chains and routes of several steps aren't counted, and can be far faster. Against 5 measured rates of silanes' and aluminium alkyls' eliminations at high pressure, the rates were off by a mean factor of 18.1 in ωB97M-V, 19.8 in PBE0-D3(BJ) and 86.0 in r²SCAN-D4. As free-energy barriers, in ωB97M-V, 8 differences between them of over 0.2 eV (0.68 on average) were 29% off, and 100% had the right sign. So ωB97M-V missed our pass mark (tenfold, with differences under 50% off and 85% right in sign). No transition metal's rate was checked, nor the slowing at low pressure. These rates aren't in the simulation.", "Ti(C6H6)2": {"fastest_at_400_°C": "Ti(C6H6)2 → Ti(C6H6) + C6H6", "doubts": ["Some of these results are doubtful; see the notes after them."], "log10 of a ceiling on the calculated channels' forward rate per second at 200, 300 and 400 °C": {"ωB97M-V": [-10.7, -5.3, -1.5], "PBE0-D3(BJ)": [-13.1, -7.3, -3.2], "r²SCAN-D4": [-14.2, -8.2, -4.0], "ωB97M(2)": [-18.5, -11.7, -7.0], "CCSD(T)": [-18.9, -12.1, -7.3]}, "notes_on_the_results": {"doubts": ["The fastest channel, Ti(C6H6)2 → Ti(C6H6) + C6H6, needs a change of spin, so its real rate may be lower by many powers of ten.", "ωB97M-V's energy of Ti(C6H6)2 → Ti(C6H6) + C6H6 is 75 kJ/mol below CCSD(T)'s 360 (both electronic), so the main value is unsure.", "The energy of Ti(C6H6)2 → Ti(C6H6) + C6H6 by ωB97M(2) lies 39 kJ/mol outside the other functionals' 286 to 318 (all electronic). Either side may be wrong."]}}, "Si2H6": {"fastest_at_400_°C": "Si2H6 → SiH4 + SiH2", "doubts": ["Some of these results are doubtful; see the notes after them."], "log10 of the calculated channels' forward rate per second at 200, 300 and 400 °C": {"ωB97M-V": [-7.6, -3.8, -1.2], "PBE0-D3(BJ)": [-9.8, -5.4, -2.5], "r²SCAN-D4": [-9.9, -5.5, -2.6], "ωB97M(2)": [-8.0, -4.1, -1.5], "CCSD(T)": [-8.0, -4.1, -1.5]}, "notes_on_the_results": {"doubts": ["This molecule is one of the check's. At 327 °C and high pressure, ωB97M-V's rate for single molecules is 25 times too fast."]}}}}, "simulated_growth": {"about": "Simulated every 25 °C. Growth is the metal's atoms a nm² in the last cycle, and counts from 0.15. It's unlimited, as in chemical vapour deposition, if it's over 30 or if a dose of the precursor by itself still deposits over a quarter as much after 200 to 1,900 s of it, on the shared steps, which lack any traps or routes that this cycle's add. That deposit may then still be changing, by tenfold or more. What one reactant deposits otherwise is named at about that share, and etching is a net loss of the metal. Such rates assume an endless supply of gas. Self-limited growth needn't be saturated, since the cycle may clear the residues that stop a reactant by itself. A window is where growth is self-limited, the metal's share of the deposit is within 9 at.% of the film's, the precursor doesn't go on depositing with its residues, and no foreign solid is named. One is named only if it's favoured at the end of every dose (in unlimited growth, of the precursor's), among the elements and the incomplete set of compounds, nearly all binary, that were calculated. The face also has to hold over one atom a nm² of each of its foreign elements, even if only in whole ligands, so a solid may be favoured within a window too. Of several, the one that gains most for each of its atoms is named, though another may be more stable. All four functionals put every checked deposition from a halide, a carbonyl or RuO4 too far uphill, by about half of its enthalpy's mean size, so a lack of growth, or etching, may be false even where they agree.", "doubt": "Any metal from the precursor by itself grows at this compound face's rates, though it would soon cover the face, so such growth may be false. The precursor's carbon has no sink in the model's main runs, so any that stays shuts the face, and limits the growth by assumption. A lack of deposition by the precursor alone, or a window's upper end, is therefore no sign that it's stable. In the other limit, if its carbon can also become graphite with no barrier, which may be too easy, the precursor alone first goes on depositing at 400 °C in rev-vdW-DF2. Only bare C atoms and chains become graphite, so any other fragments can jam the face, and delay that by over 100 K. ", "rev-vdW-DF2": {"outcomes": {"50 to 150 °C": "no growth of TiSi2, with solid SiC favoured", "175 to 225 °C": "no growth of TiSi2, with solid C favoured", "250 to 275 °C": "no growth of TiSi2, with solid SiC favoured", "300 to 550 °C": "no growth of TiSi2, with solid C favoured", "575 to 600 °C": "self-limited growth, with solid C favoured", "625 to 650 °C": "self-limited growth, with solid C favoured; the precursor by itself deposits more if its residues can form TiC"}, "°C": [100, 150, 200, 250, 300, 350, 400], "Ti in a cycle": [0, 0, 0, 0, 0, 0.0096, 0], "Si in a cycle": [0, 0, 0, 0, 0, 0.019, 0], "Ti from the precursor alone, with no sink for its carbon": [0, 0, 0, 0, 0, 0.013, 0.015], "Ti from the precursor alone, if its residues can form solids, and its carbon graphite, with no barrier": [0, 0, 0, 0, 0, 0.014, 0.26], "still_changing_in_the_last_cycle": "350 °C", "C left in broken ligands by its first dose": [0.045, 0.071, 0.1, 0.14, 0.22, 1.0, 7.7], "at_400_°C_where_the_cycles_give_no_growth": {"left_on_each_nm2": {"Si*": 15, "CHCC*": 4.8, "C2*": 0.63, "CCHCHC*": 0.064}, "most_limiting_step": "C2H2* → C2H2(g), in the dose and purge of Si2H6. Its barrier on the bare face is 2.42 eV. Made ten times faster both ways, it raises the growth a few cycles later from 0.00027 to 0.0012, the most of 14 tried that pile up no residue. Over the last 20 of 200 more cycles the mean growth is 0.01 with that haste, and 0.0002 without."}}, "r²SCAN+rVV10": {"outcomes": {"50 to 75 °C": "no growth of TiSi2", "100 to 525 °C": "no growth of TiSi2, with solid SiC favoured", "550 to 575 °C": "no growth of TiSi2, with solid C favoured", "600 to 650 °C": "self-limited growth, with solid C favoured"}, "°C": [100, 150, 200, 250, 300, 350, 400], "Ti in a cycle": [0, 0, 0, 0, 0, 0.0067, 0], "Si in a cycle": [0, 0, 0, 0, 0, 0.013, 0], "Ti from the precursor alone, with no sink for its carbon": [0, 0, 0, 0, 0, 0, 0.022], "Ti from the precursor alone, if its residues can form solids, and its carbon graphite, with no barrier": [0, 0, 0, 0, 0, 0, 0.046], "still_changing_in_the_last_cycle": "375 to 400 °C", "C left in broken ligands by its first dose": [0, 0.0061, 0.01, 0.028, 0.048, 0.18, 1.8], "at_400_°C_where_the_cycles_give_no_growth": {"left_on_each_nm2": {"Si*": 15, "CHCC*": 4.0, "CCHCHC*": 0.91, "C2*": 0.39}, "most_limiting_step": "None was found within a few cycles, but making C2H2* → C2H2(g) ten times faster both ways helps later. Over the last 20 of 200 more cycles the mean growth is 0.00094 with that haste, and 4.6e-06 without. No other step was followed so long."}}, "optB88-vdW": {"outcomes": {"50 °C": "no growth of TiSi2", "75 to 350 °C": "no growth of TiSi2, with solid SiC favoured", "375 to 400 °C": "no growth of TiSi2, with solid C favoured", "425 °C": "no growth of TiSi2, with solid SiC favoured", "450 to 500 °C": "no growth of TiSi2, with solid C favoured", "525 to 650 °C": "self-limited growth, with solid C favoured; the precursor by itself deposits more if its residues can form TiC"}, "°C": [100, 150, 200, 250, 300, 350, 400], "Ti in a cycle": [0, 0, 0, 0, 0.0069, 0.022, 0.012], "Si in a cycle": [0, 0, 0, 0, 0.014, 0.044, 0.024], "Ti from the precursor alone, with no sink for its carbon": [0, 0, 0, 0, 0, 0.021, 0], "Ti from the precursor alone, if its residues can form solids, and its carbon graphite, with no barrier": [0, 0, 0, 0, 0, 0.066, 0.96], "still_changing_in_the_last_cycle": "325 to 400 °C", "earlier_cycles_that_did_grow_where_the_last_doesn't,_if_ten_or_more": {"375 °C": 10}, "C left in broken ligands by its first dose": [0, 0, 0, 0.015, 0.031, 0.2, 2.0], "at_400_°C_where_the_cycles_give_no_growth": {"left_on_each_nm2": {"Si*": 15, "CHCC*": 5.0, "C2*": 0.17, "CCHCHC*": 0.07}, "most_limiting_step": "C2H2* → C2H2(g), in the dose and purge of Si2H6. Its barrier on the bare face is 2.34 eV. Made ten times faster both ways, it raises the growth a few cycles later from 0.012 to 0.05, the most of 15 tried that pile up no residue. Over the last 20 of 200 more cycles the mean growth is 0.064 with that haste, and 0.012 without."}}, "RPBE": {"outcomes": {"50 to 650 °C": "no growth of TiSi2"}, "°C": [100, 150, 200, 250, 300, 350, 400], "Ti in a cycle": [0, 0, 0, 0, 0, 0, 0], "Si in a cycle": [0, 0, 0, 0, 0.0071, 0.02, 0], "Ti from the precursor alone, with no sink for its carbon": [0, 0, 0, 0, 0, 0, 0], "Ti from the precursor alone, if its residues can form solids, and its carbon graphite, with no barrier": [0, 0, 0, 0, 0, 0, 0], "still_changing_in_the_last_cycle": "375 to 400 °C", "C left in broken ligands by its first dose": [0, 0, 0, 0, 0, 0, 0], "at_400_°C_where_the_cycles_give_no_growth": {"left_on_each_nm2": {"Si*": 4.3}, "most_limiting_step": "Ti(C6H6)2* → Ti(C6H6)* + C6H6*, in the dose and purge of Ti(C6H6)2. Its barrier on the bare face is 0.31 eV. Made ten times faster both ways, it raises the growth a few cycles later from 0.00097 to 0.0096, the most of 9 tried that pile up no residue. Over the last 20 of 200 more cycles the mean growth is 0.0096 with that haste, and 0.00097 without."}}, "rev-vdW-DF2, if every adsorbate crowds every other": {"50 to 100 °C": "no growth of TiSi2, with solid SiC favoured", "125 to 250 °C": "no growth of TiSi2, with solid C favoured", "275 °C": "no growth of TiSi2, with solid SiC favoured", "300 to 375 °C": "no growth of TiSi2, with solid C favoured", "400 to 525 °C": "no growth of TiSi2", "550 °C": "no growth of TiSi2; the precursor by itself deposits more if its residues can form TiC", "575 to 650 °C": "no growth of TiSi2"}}, "one_simulated_cycle": {"about": "Cycle 22 of rev-vdW-DF2's simulation at 575 °C, on each nm². Only the largest amounts are given.", "doses": [{"dose": "Ti(C6H6)2", "gases_given_off_less_taken_up": {"C2H2(g)": 0.2, "C6H6(g)": 0.19, "Ti(C6H6)2(g)": -0.18, "H2(g)": 0.12}, "left_after_its_purge": {"Si*": 14, "C2*": 3.2, "CHCC*": 2.8, "C*": 0.27}, "change_in_solids": {"TiSi2(s)": 0.18}}, {"dose": "Si2H6", "gases_given_off_less_taken_up": {"H2(g)": 0.42, "C2H2(g)": 0.32, "Si2H6(g)": -0.18}, "left_after_its_purge": {"Si*": 15, "C2*": 3.4, "CHCC*": 2.4, "C*": 0.37}, "change_in_solids": {}}]}, "simulated_window_up_to_400_°C": {"rev-vdW-DF2": "none", "r²SCAN+rVV10": "none", "optB88-vdW": "none", "RPBE": "none", "agreement": "No functional has one.", "rev-vdW-DF2, if every adsorbate crowds every other": "none"}}